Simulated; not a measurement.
{"formula": "CrCu5Ga2", "space_group": "P4/mmm", "property": "magnetocrystalline anisotropy and orbital moments", "method": {"name": "r²SCAN with spin–orbit coupling, in the projected form, by second variation, summed by tetrahedra", "program": "dft", "known_error": "On 20 ferromagnetic metals in our tests, given their measured structures and orders, it had the measured easy direction for 16 and the anisotropy constant within a factor of two for 10, but another order can reverse its sign. r²SCAN has no unique form for spins that can tilt. On 60 random magnets with small cells, in the DFT code but with smearing, older PAW data and coarser k-meshes, the spin–orbit part in its multicollinear form, which we trust less, differed from the projected form's by a median of 21%, and had the other sign for 6. In the projected form, second variation came within 10% of self-consistent runs for 56 of the 58 of those that had both."}, "notes": ["In the calculated order, spins are opposed in half of the Cr–Cr pairs at 3.87 Å and in all at 5.47 Å. The real crystal's pattern can be another.", "The anisotropy is for 0 K, and includes the dipolar energy. We haven't tested the orbital moments against measurements.", "An element's sites are numbered as they come in the structure.", "The remaining notes are on the crystal's structure and ground state.", "r²SCAN puts the magnetic metals Cr, Fe and Co too low in energy beside many of their compounds, so one that has been made can seem unstable, most of all where that element is among its competing phases.", "r²SCAN can give a metal moments that are too large, or that the real one lacks, and can choose the wrong order."], "caution": "The crystal's structure or ground state is in some doubt; see the notes after the results.", "structure": {"cell": {"a": 3.865, "c": 6.772}, "sites": [["Cr", "1a", 0, 0, 0], ["Cu", "1d", 0.5, 0.5, 0.5], ["Cu", "4i", 0, 0.5, 0.2606], ["Ga", "1b", 0, 0, 0.5], ["Ga", "1c", 0.5, 0.5, 0]], "relaxed_in": "r²SCAN", "starting_structure": "a calculated one from the Open Quantum Materials Database"}, "values": {"anisotropy_constant_MJ_per_m3": 0.13, "anisotropy_energy_meV_per_magnetic_atom": 0.081, "easy_axis": "a", "hard_axis": "b", "direction_is_clear_of_the_k_point_error": true, "orbital_moments_μB": {"spins along a": {"Cr": -0.013, "Cu2": 0.005}, "spins along c": {"Cr": -0.011, "Cu2": 0.005}}}, "ground_state": {"method": "r²SCAN", "program": "dft", "energy_above_hull_meV_per_atom": 56, "magnetic_order": "antiferromagnetic"}, "notes_on_the_results": {"notes": ["Spin–orbit coupling is added to the collinear state by second variation. In r²SCAN the spin moments within atomic spheres are Cr ±3.33; Cu2 ±0.06 and 0.00 μB.", "The easiest direction is a. Spins along c cost 0.081 meV per magnetic atom more, and along b, the hardest, 0.130. The barrier between the first two is K = 0.128 MJ/m³, to within about 0.004 from the k-points and how they are summed. The order has less symmetry than the crystal, and this is for the domain whose spins are reversed by the shortest step along b and kept by that along a.", "In meV per magnetic atom, the energy along c less that along a is made of +0.058 from spin–orbit coupling in second variation with smearing, +0.001 from removing the smearing and +0.021 from the dipolar fields between the atoms (without a sample's shape). Half the change in each element's spin–orbit energy is Cr +0.007, Cu +0.017, Ga +0.035. That splits what two elements cause together equally between them, and would add up to the first part if second order were exact.", "Orbital moments are means over a site's atoms, projected on orthogonalised (Löwdin) atomic orbitals, in second variation, and positive where parallel to the atom's spin.", "The dipolar part is summed over the spin density of the run without spin–orbit coupling. It leaves out each atom's field on itself, taking an atom to be all the points that lie nearest to it.", "In its projected form, r²SCAN sees the spin density only along the direction that is being tested, so a tilt of the spins away from that direction has no exchange field.", "The finest k-mesh has 2,000 points. The directions' energies are summed on it by tetrahedra, which have no smearing but converge more slowly with the k-mesh. The density, the spin and orbital moments and the elements' shares have a Gaussian smearing of 0.1 eV. The PAW data and the cutoff, of 528 eV, are the defaults of the DFT code.", "The remaining notes are on the crystal's structure and ground state.", "The crystal's relaxation moved far from the starting structure.", "In its magnetic order, a distortion shifts atoms by up to 0.01 Å, which is averaged out in the structure that is given."]}, "run_times": {"this_property": ["r²SCAN single point (16 atoms, 250 k-points, spin-polarised): 30 s on 8 vCPUs (Intel Xeon).", "NumPy and SciPy, dipolar sum over the spin density: 5 s on 8 vCPUs (Intel Xeon).", "r²SCAN single point with force-theorem magnetic anisotropy, continued from the converged state (16 atoms, 250 k-points, 2,000-point k-mesh for the non-self-consistent bands, spin-polarised): 6.0 min on 8 vCPUs (Intel Xeon).", "Together these used 53 vCPU-minutes."]}}